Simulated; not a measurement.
{"formula": "Ce2Fe17C3", "space_group": "R-3m", "property": "magnetocrystalline anisotropy and orbital moments", "method": {"name": "r²SCAN with spin–orbit coupling, in the projected form, by second variation, summed by tetrahedra, without the spins' canting", "program": "dft", "known_error": "On 20 ferromagnetic metals in our tests, given their measured structures and orders, it had the measured easy direction for 16 and the anisotropy constant within a factor of two for 10, but another order can reverse its sign. r²SCAN has no unique form for spins that can tilt. On 60 random magnets with small cells, in the DFT code but with smearing, older PAW data and coarser k-meshes, the spin–orbit part in its multicollinear form, which we trust less, differed from the projected form's by a median of 21%, and had the other sign for 6."}, "notes": ["The anisotropy is for 0 K, and includes the dipolar energy. We haven't tested the orbital moments against measurements.", "The remaining notes are on the crystal's structure and ground state.", "r²SCAN leaves the 4f electron of trivalent Ce at the Fermi level, which can make an insulator a metal. A partly filled 4f shell has several states in r²SCAN, and a calculation can end in one that is up to 0.1 eV per atom above the lowest. r²SCAN puts the magnetic metals Cr, Fe and Co too low in energy beside many of their compounds, so one that has been made can seem unstable, most of all where that element is among its competing phases.", "r²SCAN can give a metal moments that are too large, or that the real one lacks, and can choose the wrong order."], "values": {"anisotropy_constant_MJ_per_m3": -0.35, "anisotropy_energy_meV_per_magnetic_atom": -0.032, "easy_plane_at_right_angles_to": "c", "direction_is_clear_of_the_k_point_error": true, "field_that_turns_it_out_of_the_plane_T": 0.51, "spin_magnetisation_T": 1.73, "orbital_moments_μB": {"spins along c": {"Ce": -0.184, "Fe1": 0.043, "Fe2": 0.039, "Fe3": 0.039, "Fe4": 0.05, "C": -0.006}, "spins along a": {"Ce": -0.201, "Fe1": 0.045, "Fe2": 0.041, "Fe3": 0.042, "Fe4": 0.038, "C": -0.006}}}, "structure": {"cell": {"a": 8.771, "c": 12.588}, "sites": [["Ce", "6c", 0, 0, 0.3438], ["Fe", "6c", 0, 0, 0.0957], ["Fe", "9d", 0.5, 0, 0.5], ["Fe", "18f", 0.2823, 0, 0], ["Fe", "18h", 0.162, 0.838, 0.1793], ["C", "9e", 0.5, 0, 0]], "relaxed_in": "r²SCAN", "starting_structure": "a calculated one from the Materials Project"}, "ground_state": {"method": "r²SCAN", "program": "dft", "energy_above_hull_meV_per_atom": 60, "magnetic_order": "ferrimagnetic"}, "notes_on_the_results": {"notes": ["In the calculated order, spins are parallel out to 2.75 Å, and opposed in all of the Ce–Fe1 pairs at 3.12 Å and in all of the Ce–Fe4 pairs at 3.17 Å. An element's sites are numbered as they come in the structure. The real crystal's pattern can be another.", "Spin–orbit coupling is added to the collinear state by second variation. In r²SCAN the spin moments within atomic spheres are Ce −0.57, Fe1 3.02, Fe2 2.87, Fe3 2.42, Fe4 2.57, C −0.12 μB. The magnetic atoms are taken to be those of Ce, Fe1, Fe2, Fe3 and Fe4.", "The spins lie in the plane at right angles to c. Along c they cost 0.0320 meV per magnetic atom more, so K = −0.348 MJ/m³, to within about 0.090 from the k-points and how they are summed.", "In meV per magnetic atom, the energy along a less that along c is made of −0.053 from spin–orbit coupling in second variation with smearing, +0.016 from removing the smearing and +0.005 from the dipolar fields between the atoms (without a sample's shape). Half the change in each element's spin–orbit energy is Ce +0.013, Fe −0.069, C +0.000. That splits what two elements cause together equally between them, and would add up to the first part if second order were exact.", "Orbital moments are means over a site's atoms, projected on orthogonalised (Löwdin) atomic orbitals, in second variation, and positive where parallel to the atom's spin.", "As a magnet it has no easy axis, and so no magnetic hardness.", "The dipolar part is summed over the spin density of the run without spin–orbit coupling. It leaves out each atom's field on itself, taking an atom to be all the points that lie nearest to it. With touching spheres as the atoms, it would be +0.0053 meV per magnetic atom, in place of +0.0050.", "In its projected form, r²SCAN sees the spin density only along the direction that is being tested, so a tilt of the spins away from that direction has no exchange field. Symmetry lets the spins cant when they lie along some of these directions. The projected form leaves out the energy of that canting, which can exceed the whole anisotropy, and reverse its sign.", "The finest k-mesh has 4,725 points. The directions' energies are summed on it by tetrahedra, which have no smearing but converge more slowly with the k-mesh. The density, the spin and orbital moments and the elements' shares have a Gaussian smearing of 0.1 eV. The PAW data and the cutoff, of 561 eV, are the defaults of the DFT code."]}, "run_times": {"this_property": ["r²SCAN single point (22 atoms, 175 k-points, spin-polarised): 2.8 min on 8 vCPUs (Intel Xeon).", "NumPy and SciPy, dipolar sum over the spin density: 48 s on 8 vCPUs (Intel Xeon).", "r²SCAN single point with force-theorem magnetic anisotropy, continued from the converged state, 2 runs (22 atoms, 175 k-points, spin-polarised): 13 min (1,400-point k-mesh for the non-self-consistent bands) and 24 min (4,725-point k-mesh for the non-self-consistent bands) on 8 vCPUs (Intel Xeon).", "Together these used 5.3 vCPU-hours."]}}